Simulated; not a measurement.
{"formula": "InGa2Se4", "space_group": "P-42m", "property": "Bader charges", "method": {"name": "r²SCAN+rVV10, with Bader's analysis of the density", "program": "our DFT code", "known_error": "In our tests on over 100 crystals, our DFT code's and VASP's mean charges of an element differed by 0.01 e in the median, and by about 0.3 e at most, in perchlorates, where our DFT code's match a calculation with all the electrons."}, "notes": ["A Bader charge is not an oxidation state: in a salt it's usually smaller, and in an alloy it also counts how the atoms share the space.", "Our own script averages the atoms' charges, and gives any maximum of the density on a bond between two like atoms of a non-metal or metalloid to those atoms.", "Electrons between the atoms, as in an electride, count as an atom's unless the density has a maximum there."], "structure": {"cell": {"a": 5.643, "c": 5.98}, "sites": [["In", "1a", 0, 0, 0], ["Ga", "2f", 0.5, 0, 0.5], ["Se", "4n", 0.2712, 0.2712, 0.2568]], "relaxed_in": "r²SCAN+rVV10", "starting_structure": "a calculated one from the Alexandria database"}, "values": {"mean_charges_e": {"In": 1.0, "Ga": 0.96, "Se": -0.73}, "mean_basin_volumes_Å3": {"In": 23.1, "Ga": 16.3, "Se": 33.7}}, "ground_state": {"method": "r²SCAN+rVV10", "program": "our DFT code", "energy_above_hull_meV_per_atom": 139, "magnetic_order": "none"}, "run_times": {"this_property": ["Our DFT code, r²SCAN+rVV10 single point with Bader charges (7 atoms, 490 k-points): 67 s on 4 vCPUs (Intel Xeon)."]}}